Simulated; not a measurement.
{"formula": "Sc2Ta3C4", "space_group": "C2/m", "property": "relaxed structure and formation energy", "method": {"name": "r²SCAN", "program": "dft", "known_error": "On alloys and other crystals with few anions or none in our tests, it missed measured formation enthalpies by 0.05 eV per atom and volumes by 1.5% on average. Its competing phases and elements may have used any of our builds. Put on one zero, their energies agreed within 0.13 meV per atom in nine of ten, but about one magnetic run in fifty ended in another state."}, "notes": ["A learned potential took the relaxation's first steps, and DFT finished it. No distortion of lower symmetry was looked for, except any that an order of spins or orbitals brings, so the crystal may be unstable against one.", "The values with spin–orbit coupling rest on a further run, with no atom moved. All the others leave it out.", "The hull is built from a list of measured and predicted phases of these elements, in the same method. Most of those were relaxed by a learned potential and then loosely by DFT, which in a few left the potential's cell as it was.", "In our tests the cohesive energies of 22 transition metals missed by 0.4 eV per atom on average, and a compound carries its elements' errors in proportion.", "The states at the Fermi level are averaged over about 0.1 eV.", "A label such as Ta1 counts that element's sites, in the structure's order.", "The formation energy is relative to hcp Sc (ferromagnetic in r²SCAN, unlike the real metal; the moments lower that metal by about 40 meV per Sc atom), bcc Ta and graphite.", "Our list of phases has no other structure of this formula, so none was compared."], "values": {"formation_energy_eV_per_atom": -0.798, "energy_above_hull_meV_per_atom": 0, "cohesive_energy_eV_per_atom": 7.73, "band_gap_eV": 0.0, "states_at_fermi_level_per_eV_per_atom": 0.31, "unenhanced_sommerfeld_coefficient_mJ_per_K2_per_mol_of_atoms": 0.74, "density_g_per_cm3": 9.83, "volume_Å3_per_atom": 12.78, "magnetic_order": "none", "formation_energy_with_spin_orbit_eV_per_atom": -0.795, "band_gap_with_spin_orbit_eV": 0.0, "states_at_fermi_level_with_spin_orbit_per_eV_per_atom": 0.31, "dimensions_of_bonding": 3, "is_polar": false, "nearest_neighbours_Å": {"Ta–C": 2.13, "Sc–C": 2.24}, "neighbours": {"Sc": "4 C (2 at 2.24, 1 at 2.32 and 1 at 2.33 Å), 7 Ta at 3.11 to 3.35 Å and 5 Sc (2 at 3.13, 2 at 3.16 and 1 at 3.33 Å)", "Ta1": "6 C (4 at 2.25 and 2 at 2.27 Å), 8 Ta (4 at 3.10, 2 at 3.16 and 2 at 3.18 Å) and 4 Sc at 3.18 Å [TaC₆ octahedron]", "Ta2": "5 C (1 at 2.13, 2 at 2.20 and 2 at 2.24 Å), 7 Ta at 3.05 to 3.18 Å and 5 Sc (1 at 3.11, 2 at 3.30 and 2 at 3.35 Å)", "C1": "3 Ta (2 at 2.20 and 1 at 2.27 Å) and 3 Sc (2 at 2.24 and 1 at 2.33 Å)", "C2": "5 Ta (1 at 2.13, 2 at 2.24 and 2 at 2.25 Å) and 1 Sc at 2.32 Å"}, "lowest_mixture_of_other_formulas": [{"formula": "ScTaC2", "space_group": "R-3m", "share_of_atoms": 0.593, "formation_energy_eV_per_atom": -0.829, "structure_is_from": "OQMD"}, {"formula": "Ta2C", "space_group": "P-3m1", "share_of_atoms": 0.222, "formation_energy_eV_per_atom": -0.698, "structure_is_from": "the Materials Project"}, {"formula": "Sc2TaC2", "space_group": "C2/c", "share_of_atoms": 0.185, "formation_energy_eV_per_atom": -0.724, "structure_is_from": "Alexandria"}], "energy_above_that_mixture_meV_per_atom": -17}, "structure": {"cell": {"a": 10.519, "b": 3.165, "c": 7.887, "beta": 118.78}, "sites": [["Sc", "4i", 0.3963, 0, 0.6061], ["Ta", "2a", 0, 0, 0], ["Ta", "4i", 0.2105, 0, 0.8159], ["C", "4i", 0.2025, 0, 0.2928], ["C", "4i", 0.396, 0, 0.0951]], "relaxed_in": "r²SCAN", "before_relaxation": {"source": "a guess, made by putting other elements into another crystal's structure, and relaxing or resizing it with learned potentials", "space_group": "C2/m", "cell": {"a": 10.548, "b": 3.158, "c": 7.901, "beta": 119.06}, "sites": [["Sc", "4i", 0.396, 0, 0.607], ["Ta", "2a", 0, 0, 0], ["Ta", "4i", 0.2134, 0, 0.8199], ["C", "4i", 0.2027, 0, 0.2941], ["C", "4i", 0.3978, 0, 0.0975]]}}, "notes_on_the_results": {"notes": ["Through its 4 C, Sc shares edges with 2 Sc and 3 Ta, and corners with 2 Sc (Sc–C–Sc 90°) and 8 Ta. Through its 6 C, Ta1 shares edges with 4 Sc and 8 Ta, and corners with 2 Sc and 4 Ta (Ta–C–Ta 179°). Through its 5 C, Ta2 shares edges with 1 Sc and 7 Ta, and corners with 7 Sc and 2 Ta (Ta–C–Ta 179°).", "The relaxed crystal is itself among the listed phases, one built by analogy with a form of Sc₂Nb₃C₄.", "No lower state came from starting with parallel spins."]}, "run_times": {"relaxation_and_ground_state": ["The learned potential PET-MAD, first guess at the structure, which DFT may not use (9 atoms): 13 s on 4 vCPUs (AMD EPYC).", "r²SCAN single point, 4 runs (9 atoms): from 17 s (288 k-points, light settings) to 21 s (288 k-points, spin-polarised, light settings) on 4 vCPUs (AMD EPYC), summing to 76 s.", "r²SCAN single point (9 atoms, 735 k-points): 11 s on 16 vCPUs (AMD EPYC).", "r²SCAN relaxation (9 atoms, 400 k-points, 5 steps): 14 s on 16 vCPUs (AMD EPYC).", "r²SCAN single point with band energies (9 atoms, 400 k-points, bands at 514 k-points): 14 s on 16 vCPUs (AMD EPYC).", "r²SCAN single point with density of states (9 atoms, 144 k-points, 1,152-point k-mesh for the density of states): 9 s on 16 vCPUs (AMD EPYC).", "r²SCAN+SOC single point with density of states (9 atoms, 144 k-points, 1,152-point k-mesh for the density of states): 46 s on 16 vCPUs (Intel Xeon).", "Together these used 31 vCPU-minutes."]}}